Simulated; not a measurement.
{"formula": "AuGa4Te7", "space_group": "Pmn2_1", "property": "band gap", "method": {"name": "HSE06, without phonons or spin–orbit coupling", "program": "dft", "known_error": "In our tests HSE06 closed several narrow gaps, of up to 0.3 eV, and an optical one of 0.75 eV. A zero can also be false where the real crystal has a lower symmetry."}, "notes": ["The calculation keeps the crystal's symmetry, so it could miss a gap that needs orbitals or charges to order, or atoms to pair."], "caution": "Some of these results are doubtful; see the notes after them.", "structure": {"cell": {"a": 15.643, "b": 7.418, "c": 6.927}, "sites": [["Au", "2a", 0, 0.2577, 0], ["Ga", "4b", 0.128, 0.174, 0.4459], ["Ga", "4b", 0.2386, 0.6757, 0.4376], ["Te", "2a", 0, 0.3866, 0.3545], ["Te", "4b", 0.1091, 0.8531, 0.2929], ["Te", "4b", 0.1358, 0.1201, 0.8205], ["Te", "4b", 0.2306, 0.6578, 0.824]], "relaxed_in": "r²SCAN+rVV10", "starting_structure": "a calculated one from the Alexandria database"}, "values": {"band_gap_eV": 0.0}, "ground_state": {"method": "r²SCAN+rVV10", "program": "dft", "energy_above_hull_meV_per_atom": 93, "band_gap_eV": 0.0, "band_gap_with_spin_orbit_eV": 0.0, "magnetic_order": "ferromagnetic", "kind_of_order_is_decided_in_this_method": false}, "notes_on_the_results": {"notes": ["HSE06 loses the moments that r²SCAN+rVV10 has, so its result is for a state without any.", "The remaining notes are on the crystal's structure and ground state.", "The magnetic order is undecided, since a rougher run with opposed spins, which are slight within the atomic spheres, ended near or below parallel spins and wasn't followed up. DFT often gives a metal weak moments that the real one lacks, so this one's may not be real.", "The ground state's Fermi level lies about 0.5 eV below a gap of about 0.8 eV, with 2 holes between them for every 24 atoms."]}, "run_times": {"this_property": ["HSE06 single point with band energies (24 atoms, 8 k-points, bands at 5 k-points, spin-polarised): 68 s on 32 vCPUs (AMD EPYC)."]}}